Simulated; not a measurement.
{"material": "Hf0.25Zr0.75O2 with Al on 12.5% of the cation sites and compensating vacancies on 3.12% of the O sites, stress-free", "series": ["Fluorite oxides with 4 Al on cation sites and 2 anion vacancies, in a cell of 32 formula units, stress-free: the host changes", "Hf0.25Zr0.75O2 with 2n Al on cation sites and n anion vacancies, in a cell of 32 formula units, stress-free: the number n changes", "Hf0.25Zr0.75O2 with 4 X on cation sites and 2 anion vacancies, in a cell of 32 formula units, stress-free: the element X changes"], "method": "Plane-wave PAW DFT in our DFT code, with static nuclei, in a neutral periodic cell of 32 formula units, Zr21Hf7Al4O62. Structures were searched with the learned potential PET-MAD, which also proposed the steps, and relaxed on r²SCAN+rVV10's forces at the k-point (¼, ¼, ¼). Values in r²SCAN, PBEsol and LDA are each relaxed again in that functional, on its own lattice, and HSE06's are single points on the r²SCAN+rVV10 structures. Energies, gaps and charges are taken on four k-points that include Γ, after a search for lower electronic states, which also tries spin in the main method, and in the others if the gap is narrow. A gap is between the last filled and the first empty level there, a defect's included. The smooth cutoff is centred at 570 eV, or 510 eV in HSE06. The cell's edges are free and its angles held, but for the monoclinic phase's own. The polar phase's long axis is a, its polar and spacer layers alternate along b, and its polar axis is c. Space groups are those of the pure oxides. Each phase was tested for a plateau by relaxing its atoms further, towards 0.001 eV/Å, and then its cell if they moved, and any fall of over 0.5 meV per formula unit was kept. The cations are in one fixed quasi-random arrangement. Coordinations are Hoppe's effective ones, with their weighted bond lengths. PET-MAD tried each compensating vacancy or guest anion on each site in turn, separately in each stress-free phase. With several such vacancies that reaches only a few of their arrangements, so a phase's lowest one may lie several to tens of meV per formula unit under the one that is given. The search for the tetragonal phase leans against forms in which Hf and Zr lose their eighth bond, and of two searches for a sevenfold phase, one that keeps it whole is preferred to one that half collapses. Two cells' levels are lined up by the mean electrostatic potential at their O atoms. There is no vibrational, surface or interface energy.", "known_errors": ["The checks against measurements give mean differences, for r²SCAN+rVV10 unless another method is named. Our marks were set beforehand. A value's is in brackets, and changes between compositions or stresses have to be within 50% of their size, with 80% going the right way.", "The polar phase's lattice constants, against measured ones of HfO2 with Ce, Y or Zr and of ZrO2: 0.6% off on 16 values (mark 1%). This met our marks.", "The HSE06 gap, against a film of Hf0.5Zr0.5O2: 6% too high on 1 value (mark 10%). This met our marks.", "The tetragonal phase's energy over the monoclinic's at 0 K, against the heats of that change in hot HfO2 and ZrO2: 28% too high on 2 values (mark 30%); the change is 98% off. This missed our marks.", "Whether the dopants with which one lab found a high remanent polarisation (Y, La, Sr, Ba, Nd, Sm and Er) favour polar over monoclinic HfO2, at 6.25%, more than those with a low one (Al, Ga, In, Mg, Co and Ni): 42 of 42 pairs go the right way. This met our marks. The order within either group wasn't tested.", "Which way HfO2's phases move with more Y, Sr, Ba, Mg or Ce, against experiment: 5 of 6 go the right way. This met our marks. The wrong one is Mg's.", "Other dopants weren't checked, nor the effects of vacancies or strain.", "VASP's r²SCAN+rVV10 differs by 6% on 23 energies (of 36 meV per formula unit on average).", "In undoped crystals, on 33 energies (of 47 meV per formula unit on average), the differences from the RPA are 6% for r²SCAN+rVV10, 33% for r²SCAN, 13% for PBEsol, 35% for LDA and 50% for HSE06.", "A doped cell's stress-free phases are searched twice, the second time harder. So a lower form may remain.", "Another quasi-random arrangement of the dopants changed 84 energies between phases by 24% on average, and 28 meV per formula unit at most."], "doubts": ["Some of these results are doubtful; see the notes after them."], "energy_over_the_polar_phase_meV_per_formula_unit": {"monoclinic (P2₁/c)": {"r²SCAN+rVV10": -42.2, "PBEsol": -54.9, "LDA": -47.1, "HSE06": -55.8, "methods_agree_on_the_sign": "yes among these, but the polar phase isn't kept in r²SCAN"}, "antipolar orthorhombic (Pbca)": {"r²SCAN+rVV10": 3.5, "PBEsol": 4.9, "LDA": -3.5, "HSE06": 17.1, "methods_agree_on_the_sign": "no among these, but the polar phase isn't kept in r²SCAN"}, "tetragonal (P4₂/nmc)": {"r²SCAN+rVV10": -63.4, "PBEsol": -55.5, "LDA": -66.0, "HSE06": -57.0, "methods_agree_on_the_sign": "yes among these, but the polar phase isn't kept in r²SCAN"}}, "lowest_of_these": {"r²SCAN+rVV10": "tetragonal", "PBEsol": "tetragonal or monoclinic (within 2 meV)", "LDA": "tetragonal", "HSE06": "tetragonal or monoclinic (within 2 meV)"}, "r²SCAN+rVV10_over_the_polar_phase_in_two_other_quasi_random_arrangements_searched_once_meV_per_formula_unit": [{"monoclinic": -61.7, "antipolar": -14.6, "tetragonal": -53.3}, {"monoclinic": -46.3, "antipolar": 9.4, "tetragonal": -45.4}], "changes": {"from": "Hf0.25Zr0.75O2, stress-free", "the monoclinic (P2₁/c) phase's energy over the polar phase's, in meV per formula unit": {"r²SCAN+rVV10": -5.8, "PBEsol": -0.4, "LDA": -5.4, "HSE06": 8.1, "methods_agree_on_the_sign": "no among these, but the polar phase isn't kept in r²SCAN"}, "the antipolar orthorhombic (Pbca) phase's energy over the polar phase's, in meV per formula unit": {"r²SCAN+rVV10": 18.8, "PBEsol": 17.5, "LDA": 11.0, "HSE06": 26.1, "methods_agree_on_the_sign": "yes among these, but the polar phase isn't kept in r²SCAN"}, "the tetragonal (P4₂/nmc) phase's energy over the polar phase's, in meV per formula unit": {"r²SCAN+rVV10": -103.7, "PBEsol": -93.7, "LDA": -90.6, "HSE06": -99.8, "methods_agree_on_the_sign": "yes among these, but the polar phase isn't kept in r²SCAN"}, "the polar phase's gap, in eV": {"r²SCAN+rVV10": -0.34, "PBEsol": -0.24, "LDA": -0.3, "HSE06": -0.35, "methods_agree_on_the_sign": "yes among these, but the polar phase isn't kept in r²SCAN"}, "the polar phase's last filled and first empty levels, in eV": {"HSE06": [0.03, -0.31]}}, "phases": {"polar orthorhombic (Pca2₁)": {"search": "PET-MAD relaxed 371 starts, of which 149 kept this phase, and r²SCAN+rVV10 refined 9.", "r²SCAN+rVV10": {"a_b_c_A": [5.234, 5.015, 5.063], "volume_per_cation_site_A3": 33.22, "by_element": {"Al": {"coordination": 4.9, "bond_A": 1.884, "bader_charge_e": 2.59}, "Zr": {"coordination": 6.4, "bond_A": 2.131, "bader_charge_e": 2.68}, "Hf": {"coordination": 6.2, "bond_A": 2.103, "bader_charge_e": 2.72}, "O": {"coordination": 3.1, "bond_A": 2.088, "bader_charge_e": -1.38}}, "mean_anion_shifts_from_fluorite_A": {"tetragonal_along_a": 0.36, "polar_along_c": 0.172, "antipolar_along_c": 0.27}, "rms_shift_from_the_pure_phase_A": 0.28}, "PBEsol": {"a_b_c_A": [5.222, 5.01, 5.055]}, "LDA": {"a_b_c_A": [5.168, 4.975, 5.014]}, "gap_eV": {"r²SCAN+rVV10": 4.15, "PBEsol": 3.71, "LDA": 3.67, "HSE06": 5.27}, "lowest_sites_found": [{"what": "anion vacancy", "bonded_sites": ["Al", "Hf", "Zr", "Zr"], "nearest_dopant_A": 2.1, "nearest_vacancy_A": 8.8}, {"what": "anion vacancy", "bonded_sites": ["Al", "Zr", "Zr", "Zr"], "nearest_dopant_A": 2.1, "nearest_vacancy_A": 8.8}]}, "monoclinic (P2₁/c)": {"search": "PET-MAD relaxed 187 starts, of which 182 kept this phase, and r²SCAN+rVV10 refined 15.", "r²SCAN+rVV10": {"a_b_c_A": [5.216, 5.044, 5.178], "angles_deg": [90.0, 90.0, 98.6], "volume_per_cation_site_A3": 33.68, "by_element": {"Al": {"coordination": 5.4, "bond_A": 1.927, "bader_charge_e": 2.59}, "Zr": {"coordination": 6.5, "bond_A": 2.128, "bader_charge_e": 2.67}, "Hf": {"coordination": 6.4, "bond_A": 2.115, "bader_charge_e": 2.71}, "O": {"coordination": 3.3, "bond_A": 2.094, "bader_charge_e": -1.38}}}, "r²SCAN": {"a_b_c_A": [5.249, 5.066, 5.181], "angles_deg": [90.0, 90.0, 98.8]}, "PBEsol": {"a_b_c_A": [5.223, 5.045, 5.168], "angles_deg": [90.0, 90.0, 98.9]}, "LDA": {"a_b_c_A": [5.168, 5.001, 5.132], "angles_deg": [90.0, 90.0, 98.8]}, "gap_eV": {"r²SCAN+rVV10": 4.18, "r²SCAN": 4.18, "PBEsol": 3.65, "LDA": 3.65, "HSE06": 5.27}, "last_filled_and_first_empty_levels'_shifts_from_the_polar_phase_eV": {"HSE06": [0.0, 0.0]}, "lowest_sites_found": [{"what": "anion vacancy", "bonded_sites": ["Al", "Zr", "Zr"], "nearest_dopant_A": 2.1, "nearest_vacancy_A": 2.9}, {"what": "anion vacancy", "bonded_sites": ["Al", "Al", "Hf", "Zr"], "nearest_dopant_A": 2.1, "nearest_vacancy_A": 2.9}]}, "antipolar orthorhombic (Pbca)": {"search": "PET-MAD relaxed 227 starts, of which 192 kept this phase, and r²SCAN+rVV10 refined 18.", "r²SCAN+rVV10": {"a_b_c_A": [5.171, 5.004, 5.048], "volume_per_cation_site_A3": 32.65, "by_element": {"Al": {"coordination": 5.1, "bond_A": 1.9, "bader_charge_e": 2.59}, "Zr": {"coordination": 6.6, "bond_A": 2.146, "bader_charge_e": 2.68}, "Hf": {"coordination": 6.6, "bond_A": 2.113, "bader_charge_e": 2.72}, "O": {"coordination": 3.3, "bond_A": 2.101, "bader_charge_e": -1.38}}}, "r²SCAN": {"a_b_c_A": [5.182, 5.018, 5.06]}, "PBEsol": {"a_b_c_A": [5.162, 4.999, 5.04]}, "LDA": {"a_b_c_A": [5.121, 4.959, 4.999]}, "gap_eV": {"r²SCAN+rVV10": 4.1, "r²SCAN": 4.11, "PBEsol": 3.63, "LDA": 3.63, "HSE06": 5.23}, "last_filled_and_first_empty_levels'_shifts_from_the_polar_phase_eV": {"HSE06": [0.05, 0.01]}, "lowest_sites_found": [{"what": "anion vacancy", "bonded_sites": ["Al", "Hf", "Zr", "Zr"], "nearest_dopant_A": 2.2, "nearest_vacancy_A": 4.1}, {"what": "anion vacancy", "bonded_sites": ["Al", "Zr", "Zr"], "nearest_dopant_A": 2.1, "nearest_vacancy_A": 4.1}]}, "tetragonal (P4₂/nmc)": {"search": "PET-MAD relaxed 179 starts, of which 177 kept this phase, and r²SCAN+rVV10 refined 18.", "r²SCAN+rVV10": {"a_b_c_A": [5.143, 5.038, 5.07], "volume_per_cation_site_A3": 32.84, "by_element": {"Al": {"coordination": 4.3, "bond_A": 1.826, "bader_charge_e": 2.58}, "Zr": {"coordination": 6.6, "bond_A": 2.143, "bader_charge_e": 2.69}, "Hf": {"coordination": 6.7, "bond_A": 2.131, "bader_charge_e": 2.73}, "O": {"coordination": 3.1, "bond_A": 2.085, "bader_charge_e": -1.39}}, "rms_shift_from_the_pure_phase_A": 0.42, "share_of_Hf_and_Zr_with_eight_bonds_of_those_that_vacancies_allow": 0.38}, "r²SCAN": {"a_b_c_A": [5.162, 5.051, 5.08]}, "PBEsol": {"a_b_c_A": [5.132, 5.032, 5.062]}, "LDA": {"a_b_c_A": [5.085, 4.994, 5.023]}, "gap_eV": {"r²SCAN+rVV10": 4.29, "r²SCAN": 4.32, "PBEsol": 3.8, "LDA": 3.8, "HSE06": 5.43}, "last_filled_and_first_empty_levels'_shifts_from_the_polar_phase_eV": {"HSE06": [-0.02, 0.14]}, "lowest_sites_found": [{"what": "anion vacancy", "bonded_sites": ["Al", "Al", "Hf", "Zr"], "nearest_dopant_A": 2.1, "nearest_vacancy_A": 3.2}, {"what": "anion vacancy", "bonded_sites": ["Al", "Hf", "Zr", "Zr"], "nearest_dopant_A": 2.1, "nearest_vacancy_A": 3.2}]}, "non-polar orthorhombic (Pbcn)": {"search": "PET-MAD relaxed 395 starts, of which 16 kept this phase, and r²SCAN+rVV10 refined 2.", "not_found": "In r²SCAN+rVV10 it relaxed to a structure nearer to the tetragonal phase. It ended 0.42 Å rms from the pure tetragonal phase, with 7 atoms over 0.7 Å from its sites, and 13% of the way to the polar phase. That end lies at -47.7 meV per formula unit from the polar phase."}}, "r²SCAN+rVV10_structure_of_the_polar_phase": {"cell_A": [[10.467, 0.0, 0.0], [0.0, 10.03, 0.0], [0.0, 0.0, 10.126]], "fractional_positions": {"Al": "0.0237 0.9753 0.0305; 0.2146 0.5046 0.2619; 0.5168 0.4784 0.5335; 0.4741 0.7636 0.7623", "Zr": "0.0249 0.0005 0.5012; 0.9886 0.2297 0.2296; 0.0228 0.5052 0.9944; 0.0034 0.5049 0.4966; 0.9824 0.7384 0.2517; 0.9909 0.7481 0.7533; 0.2416 0.0124 0.2524; 0.2547 0.9871 0.7564; 0.2683 0.2775 0.0323; 0.2579 0.2499 0.5070; 0.2424 0.5166 0.7341; 0.2631 0.7422 0.9916; 0.5022 0.0224 0.0080; 0.5108 0.0002 0.4983; 0.4763 0.7443 0.2324; 0.7346 0.0073 0.2346; 0.7597 0.2359 0.4831; 0.7500 0.4889 0.2428; 0.7341 0.5158 0.7370; 0.7688 0.7489 0.9969; 0.7616 0.7576 0.5151", "Hf": "0.9742 0.2466 0.7297; 0.2733 0.7239 0.4855; 0.4904 0.2742 0.2721; 0.4726 0.2423 0.7570; 0.5291 0.5164 0.9849; 0.7220 0.0048 0.7516; 0.7700 0.2360 0.9824", "O": "0.1391 0.1309 0.1064; 0.1120 0.1430 0.3751; 0.1372 0.1434 0.6521; 0.0915 0.3901 0.1575; 0.1740 0.4049 0.4160; 0.0723 0.4058 0.6589; 0.1857 0.4080 0.9093; 0.1518 0.6310 0.1244; 0.1025 0.6293 0.3698; 0.1346 0.6477 0.6178; 0.1193 0.6455 0.8723; 0.0736 0.9018 0.1832; 0.1880 0.9006 0.4204; 0.0824 0.9058 0.6738; 0.1647 0.9234 0.9291; 0.3953 0.1356 0.1431; 0.3611 0.1114 0.3881; 0.3907 0.0957 0.6382; 0.3404 0.1302 0.8889; 0.3284 0.3766 0.1954; 0.4277 0.3481 0.4485; 0.3160 0.3385 0.6810; 0.4332 0.3569 0.9285; 0.4060 0.6343 0.0834; 0.3429 0.6162 0.3273; 0.3822 0.5801 0.5880; 0.3706 0.6293 0.8448; 0.3291 0.8631 0.1515; 0.4330 0.8344 0.4117; 0.3332 0.8277 0.6620; 0.4150 0.8762 0.8916; 0.6469 0.1462 0.1153; 0.6104 0.1365 0.3698; 0.6352 0.1348 0.6196; 0.6043 0.1431 0.8721; 0.5796 0.4093 0.1576; 0.6531 0.4011 0.4039; 0.5702 0.3998 0.6828; 0.6933 0.4119 0.9141; 0.6460 0.6447 0.1384; 0.6382 0.6094 0.5690; 0.6122 0.6579 0.8505; 0.5674 0.9107 0.1645; 0.6750 0.8973 0.4078; 0.5795 0.8755 0.6618; 0.6758 0.9125 0.9268; 0.8986 0.0922 0.0966; 0.8612 0.1115 0.3533; 0.8876 0.1148 0.5987; 0.8573 0.1176 0.8441; 0.8330 0.3357 0.1490; 0.9107 0.3596 0.3887; 0.8256 0.3550 0.6474; 0.9446 0.3357 0.9103; 0.8963 0.5989 0.1264; 0.8370 0.6206 0.3746; 0.8873 0.6175 0.6276; 0.8665 0.6098 0.8739; 0.8213 0.8400 0.1734; 0.9322 0.8440 0.4289; 0.8296 0.8541 0.6816; 0.9344 0.8488 0.9376"}}, "notes_on_the_results": {"doubts": ["Of two searches for the stress-free polar phase, before any neutral vacancy was added, the less distorted cell was kept, which lay 23% of the way to another phase or variant. The other, at 30%, was 29 meV per formula unit lower in r²SCAN+rVV10.", "In r²SCAN, the polar phase relaxed to a structure nearer to the tetragonal phase. It ended 0.37 Å rms from the pure tetragonal phase, with 4 atoms over 0.7 Å from its sites, and 45% of the way to the Pbcn phase.", "The cell that is listed as tetragonal is so only on average. It has distorted with the cell's own period, and only 38% of the Hf and Zr that could have eight bonds keep them. An undistorted tetragonal phase would lie higher."]}, "run_times": ["one phase's search with PET-MAD, and its r²SCAN+rVV10 relaxations in our DFT code, 20 runs (94 atoms): 686 to 6,385 s each on 8 vCPUs (AMD EPYC 9755, Intel Xeon).", "tighter r²SCAN+rVV10 relaxations of the phases in our DFT code, 12 runs (94 atoms): 54 to 110 s each on 8 vCPUs (AMD EPYC 9755).", "r²SCAN+rVV10 single points in our DFT code, with a search for lower electronic states and Bader charges (94 atoms): 1,256 s on 8 vCPUs (AMD EPYC 9755).", "the phases, bands and saddle relaxed again in r²SCAN, in our DFT code, with steps from PET-MAD (94 atoms): 356 s on 8 vCPUs (AMD EPYC 9755).", "tighter r²SCAN relaxations of the phases in our DFT code (94 atoms): 164 s on 8 vCPUs (AMD EPYC 9755).", "r²SCAN single points in our DFT code, with a search for lower electronic states (94 atoms): 268 s on 8 vCPUs (AMD EPYC 9755).", "the phases, bands and saddle relaxed again in PBEsol, in our DFT code, with steps from PET-MAD (94 atoms): 184 s on 8 vCPUs (AMD EPYC 9755).", "tighter PBEsol relaxations of the phases in our DFT code (94 atoms): 159 s on 8 vCPUs (AMD EPYC 9755).", "PBEsol single points in our DFT code, with a search for lower electronic states (94 atoms): 83 s on 8 vCPUs (AMD EPYC 9755).", "the phases, bands and saddle relaxed again in LDA, in our DFT code, with steps from PET-MAD (94 atoms): 202 s on 8 vCPUs (AMD EPYC 9755).", "tighter LDA relaxations of the phases in our DFT code (94 atoms): 160 s on 8 vCPUs (AMD EPYC 9755).", "LDA single points in our DFT code, with a search for lower electronic states (94 atoms): 95 s on 8 vCPUs (AMD EPYC 9755).", "HSE06 single points in our DFT code, with a search for lower electronic states, 2 runs (94 atoms): 20 to 38 s each on one H100.", "r²SCAN+rVV10 single points in our DFT code, with a search for lower electronic states, 2 runs (94 atoms): 188 to 251 s each on 8 vCPUs (AMD EPYC 9755)."]}